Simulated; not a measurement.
{"material": "amorphous SiO₂/largely crystalline HfO₂ with an oxide layer of 50% Al and 50% In", "family": "dipole layers between amorphous silica and largely crystalline hafnia", "design": {"dopant": "Al", "codopant": "In", "share": 50}, "added_cations_1e14_per_cm2": {"Al": 3.63, "In": 3.63}, "method": "Learned potentials made this structure. NEP89 quenched the two films, and PET-MAD relaxed them, and then, with every mass set to 25 u, melted the middle of the stack at 5000 K, held it at 3200 K for 4.5 ps, cooled it to 1400 K in 9 ps and then to 100 K, and relaxed it. r²SCAN at 500 eV (PAW, Γ point, dipole correction) then relaxed it for up to 12 steps, towards 0.12 eV/Å. Atoms tagged 0 stayed where the potentials put them, and those tagged 2 moved as one body. The undoped stacks' and crystalline oxides' values were calculated beforehand in the DFT code, with the same PAW files. A threshold shift is the vacuum step of a blank, which is the same stack with a layer of HfO₂, less this stack's.", "check_against_measurements": "This method missed its check: for six elements, differences between mean shifts were 0.32 V off, where 0.25 was allowed and predicting no change gives 0.44. That supports a large change's direction, and not its size. The other quantities are unchecked. Measured with Al alone, in other stacks: +40 mV for each 10¹⁴/cm² (Suarez-Segovia et al., IEEE Electron Device Letters), and +0.12 V for 0.56 nm of its oxide (Zheng et al., IEEE Transactions on Electron Devices, 2022). No measured shift was compared for In.", "limits": "There is no silicon channel, gate metal or fixed charge, and the layer was put at the interface by hand. The potentials have no explicit long-range electrostatics. PET-MAD's energies favour large dipoles more than r²SCAN's do, so it probably exaggerates differences between layers. The slab's free faces can set its gap. The melt's height is fixed by an assumed volume for each oxide, which the added thickness mostly repeats.", "note": "This is one small glass. Its step scatters from glass to glass by 0.6 to 1.2 V, depending on the layer, so only the mean of many is a prediction. A state's shares are as the DFT code divides it among the atoms, and another division would give other shares.", "zero_of_the_shifts": "The blank only adds HfO₂ to HfO₂, which should shift nothing, yet its vacuum step lies 0.26 ± 0.05 V from that of the stack with no layer, for an unknown cause. So the zero of these shifts is unsure by about that much, and those from the blank were mostly more negative than the measured ones.", "threshold_shift_of_all_cells_V": {"mean": 0.037, "standard_error": 0.075, "cells": 128, "mean_from_the_stack_with_no_layer": 0.302}, "r2SCAN": {"vacuum_step_hafnia_less_silica_eV": -2.275, "slab_gap_eV": 3.18, "highest_filled_state_shares": {"Si": 0.03, "O": 0.96, "Hf": 0.0, "In": 0.0, "Al": 0.01}, "lowest_empty_state_shares": {"Si": 0.02, "O": 0.51, "Hf": 0.17, "In": 0.29, "Al": 0.01}, "threshold_shift_V": 1.653, "largest_force_left_eV_per_angstrom": 0.091, "dopants": {"Al": {"effective_coordination_number": 4.11, "oxygen_bond_angstrom": 1.776, "share_of_its_oxygens_on_Si": 0.6, "share_of_its_oxygens_on_Hf": 0.47}, "In": {"effective_coordination_number": 4.56, "oxygen_bond_angstrom": 2.121, "share_of_its_oxygens_on_Si": 0.39, "share_of_its_oxygens_on_Hf": 0.78}}, "Si_O_Si_bridges": 39, "oxygens_on_one_Si": 18, "O_O_bonds": 0}, "structure_from_the_learned_potentials": {"cell_angstrom": [10.5, 10.5, 29.0], "elements": "Si O O Si Si O O O O Si O O O Si O Si O Si O O O O Si O Si Si Si Si O O Si O O O Si Si Si Si O O O O Si O O O Si O O O O O O O O Si O O O O O O O O O Si O Si O Si O Si O O O Hf O O Hf O Hf Hf Hf O O Hf Hf O Hf O O O Hf O Hf O O O O O Hf Hf O O Hf O Hf O O O O O O Hf Hf O O Hf O O O O O Hf O Hf O O O Hf O Hf O O O Hf Hf O O Hf O O O O O O In Al O O O O O In O O Al In Al Al In O O O", "tags": "01111010111010101101110001110011001101001000010100111111110111100010000121221121212121122221121111212221221111211112212212112222221221121211212111111111111111111111", "positions_angstrom": [[6.169, 8.598, 8.542], [2.237, 10.118, 13.679], [10.001, 3.069, 9.931], [9.506, 10.13, 11.124], [7.692, 2.499, 14.633], [3.147, 6.063, 6.783], [4.758, 0.163, 13.934], [7.966, 6.501, 6.04], [5.293, 8.092, 9.785], [8.47, 9.433, 13.905], [7.523, 5.896, 12.98], [3.481, 0.656, 8.203], [4.237, 4.777, 14.484], [1.668, 5.991, 7.473], [7.119, 9.997, 14.477], [1.436, 3.488, 6.174], [4.173, 9.213, 12.048], [10.057, 1.144, 13.552], [7.749, 8.847, 8.734], [10.073, 9.262, 17.518], [5.081, 1.287, 10.207], [2.591, 7.202, 11.313], [9.06, 3.06, 6.52], [9.16, 4.525, 7.164], [2.323, 1.757, 8.39], [10.415, 4.087, 11.13], [4.98, 4.99, 11.115], [2.352, 5.971, 10.327], [2.502, 4.258, 5.161], [5.231, 5.897, 5.383], [8.777, 7.86, 9.491], [9.198, 5.125, 11.126], [0.892, 1.212, 8.912], [1.892, 6.64, 8.953], [7.767, 5.766, 11.396], [8.608, 2.24, 17.374], [6.396, 6.218, 6.527], [3.586, 10.46, 12.814], [6.425, 4.864, 7.464], [9.197, 1.808, 7.553], [8.771, 7.994, 14.675], [5.918, 7.503, 7.383], [6.14, 3.351, 6.887], [2.119, 2.193, 6.838], [5.834, 2.175, 7.957], [2.917, 2.661, 9.642], [3.899, 4.96, 5.81], [3.858, 5.353, 9.999], [10.445, 3.09, 5.579], [4.702, 3.563, 6.138], [3.827, 8.462, 15.003], [3.217, 1.292, 11.99], [1.305, 4.854, 10.784], [6.091, 2.484, 14.716], [6.54, 4.912, 10.719], [3.921, 2.221, 10.866], [4.517, 3.522, 11.638], [9.012, 0.666, 9.959], [7.493, 2.953, 6.005], [4.907, 6.363, 12.067], [7.879, 7.182, 10.652], [9.916, 8.791, 10.236], [0.108, 3.546, 12.638], [9.209, 6.753, 8.371], [0.376, 6.528, 6.553], [5.028, 0.92, 8.621], [8.5, 9.498, 12.268], [9.854, 1.72, 9.036], [5.696, 10.062, 8.121], [9.309, 6.097, 6.923], [1.32, 4.409, 7.534], [2.339, 9.145, 14.953], [7.356, 10.119, 22.021], [0.339, 4.654, 18.889], [2.103, 2.384, 23.787], [5.607, 3.755, 22.312], [1.682, 4.549, 15.852], [2.252, 3.244, 20.26], [3.858, 6.339, 23.414], [10.171, 2.602, 17.392], [2.106, 3.754, 22.314], [5.245, 9.924, 18.364], [9.106, 9.005, 22.314], [0.817, 0.751, 18.909], [5.609, 5.193, 23.838], [7.243, 2.322, 19.813], [3.616, 3.829, 16.005], [7.355, 7.593, 21.83], [0.358, 6.34, 23.414], [0.354, 7.592, 21.83], [9.106, 7.635, 23.787], [5.479, 8.799, 20.195], [1.793, 9.595, 18.436], [5.608, 10.444, 23.837], [1.817, 5.322, 17.809], [8.161, 1.671, 15.973], [3.869, 5.343, 17.512], [8.386, 1.036, 18.521], [2.103, 7.634, 23.789], [0.45, 2.021, 14.638], [2.106, 9.004, 22.316], [7.358, 6.34, 23.414], [3.851, 7.592, 21.831], [9.697, 5.932, 15.701], [0.356, 1.091, 23.412], [0.356, 10.118, 22.024], [0.465, 2.699, 19.491], [8.763, 6.381, 19.473], [3.402, 0.49, 18.663], [1.058, 7.191, 17.675], [0.352, 2.342, 21.828], [4.88, 3.03, 17.548], [9.102, 3.147, 20.244], [10.338, 7.796, 16.096], [7.334, 7.625, 19.745], [9.106, 10.443, 23.838], [3.85, 2.342, 21.828], [5.874, 4.769, 18.054], [0.358, 4.869, 22.025], [2.107, 10.442, 23.838], [2.347, 6.072, 19.724], [5.604, 2.385, 23.783], [7.204, 9.016, 18.203], [3.864, 7.344, 19.76], [2.109, 5.192, 23.839], [3.857, 1.091, 23.412], [9.104, 2.385, 23.783], [3.857, 4.868, 22.024], [5.604, 7.634, 23.786], [9.107, 3.756, 22.312], [5.644, 3.606, 20.034], [7.357, 1.091, 23.41], [3.856, 10.118, 22.024], [8.923, 9.041, 20.166], [5.343, 10.404, 16.388], [5.606, 9.006, 22.313], [3.858, 2.353, 19.279], [7.352, 2.344, 21.827], [5.715, 1.058, 19.46], [7.731, 6.14, 14.911], [9.108, 5.194, 23.838], [8.313, 4.005, 14.776], [7.357, 4.871, 22.022], [2.134, 8.724, 20.182], [5.692, 6.353, 19.351], [7.574, 3.351, 18.025], [4.439, 6.674, 14.074], [4.232, 7.813, 11.086], [3.758, 8.51, 18.14], [8.545, 1.811, 13.423], [3.364, 1.939, 15.467], [9.802, 10.251, 14.415], [1.31, 7.913, 14.85], [1.417, 1.586, 16.446], [1.965, 9.999, 16.32], [10.499, 0.583, 12.067], [5.597, 9.264, 14.923], [10.477, 4.174, 14.6], [8.8, 9.798, 18.572], [4.977, 1.269, 15.264], [0.222, 6.491, 19.991], [2.3, 2.963, 17.842], [6.686, 5.578, 16.533], [6.151, 7.56, 14.773]]}, "structure_after_r2SCAN": {"cell_angstrom": [10.5, 10.5, 29.0], "elements": "Si O O Si Si O O O O Si O O O Si O Si O Si O O O O Si O Si Si Si Si O O Si O O O Si Si Si Si O O O O Si O O O Si O O O O O O O O Si O O O O O O O O O Si O Si O Si O Si O O O Hf O O Hf O Hf Hf Hf O O Hf Hf O Hf O O O Hf O Hf O O O O O Hf Hf O O Hf O Hf O O O O O O Hf Hf O O Hf O O O O O Hf O Hf O O O Hf O Hf O O O Hf Hf O O Hf O O O O O O In Al O O O O O In O O Al In Al Al In O O O", "tags": "01111010111010101101110001110011001101001000010100111111110111100010000121221121212121122221121111212221221111211112212212112222221221121211212111111111111111111111", "positions_angstrom": [[6.169, 8.598, 8.542], [2.296, 10.055, 13.649], [9.979, 3.087, 9.886], [9.536, 10.088, 11.079], [7.736, 2.347, 14.568], [3.147, 6.063, 6.783], [4.843, 0.038, 13.875], [7.966, 6.501, 6.04], [5.316, 8.06, 9.769], [8.533, 9.288, 13.845], [7.545, 5.73, 12.924], [3.481, 0.656, 8.203], [4.352, 4.641, 14.383], [1.668, 5.991, 7.473], [7.198, 9.822, 14.474], [1.436, 3.488, 6.174], [4.133, 9.249, 11.898], [10.104, 0.999, 13.501], [7.749, 8.847, 8.734], [10.098, 9.016, 17.435], [5.084, 1.269, 10.209], [2.65, 7.098, 11.333], [9.06, 3.06, 6.52], [9.16, 4.525, 7.164], [2.323, 1.757, 8.39], [10.469, 4.073, 11.074], [5.066, 4.985, 10.986], [2.406, 5.92, 10.285], [2.502, 4.258, 5.161], [5.231, 5.897, 5.383], [8.777, 7.854, 9.478], [9.31, 5.179, 11.092], [0.892, 1.212, 8.912], [1.892, 6.64, 8.953], [7.83, 5.723, 11.335], [8.642, 1.99, 17.298], [6.396, 6.218, 6.527], [3.633, 10.45, 12.775], [6.425, 4.864, 7.464], [9.197, 1.808, 7.553], [8.851, 7.822, 14.556], [5.918, 7.503, 7.383], [6.14, 3.351, 6.887], [2.119, 2.193, 6.838], [5.834, 2.175, 7.957], [2.922, 2.651, 9.65], [3.899, 4.96, 5.81], [3.92, 5.348, 9.893], [10.445, 3.09, 5.579], [4.702, 3.563, 6.138], [3.894, 8.328, 14.879], [3.28, 1.351, 12.055], [1.391, 4.772, 10.733], [6.136, 2.336, 14.668], [6.629, 4.879, 10.599], [3.947, 2.23, 10.863], [4.586, 3.548, 11.565], [9.023, 0.663, 9.966], [7.493, 2.953, 6.005], [5.011, 6.345, 11.961], [7.904, 7.182, 10.668], [9.948, 8.77, 10.184], [0.139, 3.473, 12.556], [9.209, 6.753, 8.371], [0.376, 6.528, 6.553], [5.028, 0.92, 8.621], [8.531, 9.447, 12.22], [9.854, 1.72, 9.036], [5.696, 10.062, 8.121], [9.309, 6.097, 6.923], [1.32, 4.409, 7.534], [2.4, 8.99, 14.844], [7.353, 9.794, 21.923], [0.336, 4.391, 18.815], [2.1, 2.058, 23.689], [5.604, 3.429, 22.213], [1.739, 4.358, 15.744], [2.268, 2.959, 20.168], [3.855, 6.013, 23.316], [10.208, 2.324, 17.333], [2.103, 3.428, 22.216], [5.246, 9.656, 18.276], [9.102, 8.68, 22.216], [0.831, 0.489, 18.871], [5.606, 4.868, 23.74], [7.239, 2.039, 19.714], [3.668, 3.675, 15.853], [7.352, 7.268, 21.732], [0.355, 6.015, 23.316], [0.35, 7.267, 21.732], [9.103, 7.309, 23.689], [5.476, 8.518, 20.098], [1.809, 9.359, 18.353], [5.605, 10.118, 23.739], [1.832, 5.031, 17.734], [8.197, 1.475, 15.882], [3.896, 5.096, 17.431], [8.394, 0.767, 18.422], [2.1, 7.308, 23.691], [0.489, 1.895, 14.56], [2.102, 8.679, 22.217], [7.355, 6.014, 23.315], [3.848, 7.267, 21.733], [9.747, 5.775, 15.616], [0.353, 0.765, 23.314], [0.353, 9.792, 21.926], [0.468, 2.428, 19.414], [8.752, 6.105, 19.365], [3.41, 0.238, 18.545], [1.073, 6.922, 17.574], [0.349, 2.016, 21.73], [4.91, 2.788, 17.413], [9.097, 2.852, 20.159], [10.422, 7.618, 15.964], [7.33, 7.347, 19.638], [9.103, 10.118, 23.739], [3.847, 2.016, 21.73], [5.914, 4.512, 17.954], [0.355, 4.544, 21.926], [2.104, 10.117, 23.74], [2.36, 5.788, 19.633], [5.6, 2.059, 23.685], [7.21, 8.753, 18.109], [3.873, 7.054, 19.645], [2.106, 4.866, 23.741], [3.854, 0.765, 23.314], [9.1, 2.059, 23.685], [3.854, 4.543, 21.926], [5.601, 7.309, 23.687], [9.104, 3.43, 22.214], [5.644, 3.322, 19.937], [7.354, 0.766, 23.312], [3.852, 9.792, 21.926], [8.928, 8.758, 20.064], [5.373, 10.224, 16.331], [5.603, 8.68, 22.215], [3.873, 2.104, 19.15], [7.349, 2.019, 21.729], [5.706, 0.788, 19.363], [7.771, 5.98, 14.843], [9.104, 4.868, 23.739], [8.357, 3.846, 14.734], [7.354, 4.545, 21.924], [2.131, 8.428, 20.077], [5.706, 6.07, 19.275], [7.599, 3.093, 17.947], [4.508, 6.541, 13.955], [4.251, 7.79, 11.049], [3.769, 8.246, 18.044], [8.596, 1.666, 13.36], [3.404, 1.764, 15.374], [9.868, 10.102, 14.367], [1.402, 7.735, 14.714], [1.476, 1.386, 16.325], [1.974, 9.774, 16.241], [10.576, 0.474, 12.023], [5.658, 9.114, 14.851], [10.512, 4.042, 14.505], [8.806, 9.53, 18.474], [5.037, 1.118, 15.239], [0.226, 6.278, 19.827], [2.315, 2.737, 17.758], [6.728, 5.379, 16.475], [6.207, 7.398, 14.737]]}, "run_times": ["melt and quench of 2 cells with the learned potential PET-MAD, 64 runs (164 atoms): 1,983 to 5,738 s each on 4 vCPUs (AMD EPYC, Intel Xeon).", "r²SCAN relaxation, 128 runs (164 atoms): 97 to 1,461 s each on 16 vCPUs (AMD EPYC, Intel Xeon).", "HSE06 single point, 4 runs (164 atoms): 412 to 609 s each on 16 vCPUs (AMD EPYC)."]}